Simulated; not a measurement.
{"formula": "RbNa2AgF8", "space_group": "P-1", "property": "relaxed structure and formation energy", "method": {"name": "r²SCAN", "program": "dft", "known_error": "On oxides and halides in our tests, it missed measured formation enthalpies by 0.07 eV per atom and volumes by 1% on average. Its competing phases and elements may have used any of our builds. Put on one zero, their energies agreed within 0.13 meV per atom in nine of ten, but about one magnetic run in fifty ended in another state."}, "notes": ["DFT took every step of the relaxation. No distortion of lower symmetry was looked for, except any that an order of spins or orbitals brings, so the crystal may be unstable against one.", "The hull is built from a list of measured and predicted phases of these elements, in the same method. Most of those were relaxed by a learned potential and then loosely by DFT, which in a few left the potential's cell as it was.", "In our tests the cohesive energies of 22 transition metals missed by 0.4 eV per atom on average, and a compound carries its elements' errors in proportion.", "A label such as F1 counts that element's sites, in the structure's order.", "The formation energy is relative to bcc Rb, bcc Na, fcc Ag and F₂ molecules.", "Our list of phases has no other structure of this formula, so none was compared.", "Its gap is called direct or indirect in the zone of the magnetic cell, which is twice as large as the crystal's primitive cell and folds its bands.", "r²SCAN can choose the wrong magnetic order, or give one to a crystal that really has none."], "caution": "Some of these results are doubtful; see the notes after them.", "values": {"formation_energy_eV_per_atom": -1.943, "energy_above_hull_meV_per_atom": 52, "cohesive_energy_eV_per_atom": 3.01, "band_gap_eV": 0.82, "gap_is_direct": false, "least_direct_gap_eV": 0.85, "density_g_per_cm3": 3.52, "volume_Å3_per_atom": 15.37, "magnetic_order": "antiferromagnetic", "kind_of_order_is_decided_in_this_method": true, "net_moment_μB_per_formula_unit": 0.0, "dimensions_of_bonding": 3, "is_polar": false, "nearest_neighbours_Å": {"Ag–F": 1.92, "F–F": 1.94, "Na–F": 2.27, "Rb–F": 2.81}, "neighbours": {"Rb": "8 F (4 at 2.81, 2 at 2.84 and 2 at 2.91 Å)", "Na": "7 F (6 at 2.27 to 2.45 and 1 at 2.86 Å) [1 more F at 3.27 Å]", "Ag": "6 F (2 at 1.92, 2 at 1.93 and 2 at 2.11 Å) [AgF₆ octahedron, uneven bonds, angles 84 to 96°]", "F1": "1 Ag at 1.92 Å, 1 Na at 2.32 Å and 1 Rb at 2.81 Å", "F2": "1 Ag at 1.93 Å and 2 Na at 2.27 and 2.45 Å", "F3": "1 F at 1.94 Å, 2 Na at 2.32 and 2.35 Å and 2 Rb at 2.81 and 2.91 Å", "F4": "1 Ag at 2.11 Å, 2 Na at 2.31 and 2.86 Å and 1 Rb at 2.84 Å"}, "shortest_distances_of_other_pairs_Å": {"Na–Ag": 3.44, "Na–Na": 3.52, "Rb–Ag": 3.87, "Rb–Na": 3.94}, "lowest_mixture_of_other_formulas": [{"formula": "RbAgF6", "space_group": "R-3", "share_of_atoms": 0.667, "formation_energy_eV_per_atom": -1.517, "structure_is_from": "our own calculations"}, {"formula": "NaF", "space_group": "Fm-3m", "share_of_atoms": 0.333, "formation_energy_eV_per_atom": -2.951, "structure_is_from": "the Materials Project"}], "energy_above_that_mixture_meV_per_atom": 52, "lower_form_from_a_second_start": {"space_group": "P-1", "cell": {"a": 4.729, "b": 5.542, "c": 7.266, "alpha": 87.63, "beta": 111.08, "gamma": 98.06}, "sites": [["Rb", "1a", 0, 0, 0], ["Na", "2i", 0.3629, 0.5368, 0.694], ["Ag", "1b", 0, 0, 0.5], ["F", "2i", 0.1029, 0.7435, 0.3775], ["F", "2i", 0.2419, 0.2869, 0.4007], ["F", "2i", 0.2939, 0.5118, 0.999], ["F", "2i", 0.3457, 0.9661, 0.7402]]}}, "structure": {"cell": {"a": 4.961, "b": 4.856, "c": 7.731, "alpha": 95.36, "beta": 95.66, "gamma": 91.69}, "sites": [["Rb", "1a", 0, 0, 0], ["Na", "2i", 0.4662, 0.4772, 0.723], ["Ag", "1b", 0, 0, 0.5], ["F", "2i", 0.1553, 0.7821, 0.3178], ["F", "2i", 0.2345, 0.3095, 0.4653], ["F", "2i", 0.3038, 0.4972, 0.9988], ["F", "2i", 0.2906, 0.9086, 0.7029]], "relaxed_in": "r²SCAN", "before_relaxation": {"source": "a calculated one from the Alexandria database", "space_group": "P-1", "cell": {"a": 4.869, "b": 5.146, "c": 7.846, "alpha": 94.33, "beta": 99.06, "gamma": 90.79}, "sites": [["Rb", "1a", 0, 0, 0], ["Na", "2i", 0.4541, 0.4858, 0.7236], ["Ag", "1b", 0, 0, 0.5], ["F", "2i", 0.1545, 0.7752, 0.3268], ["F", "2i", 0.2367, 0.2956, 0.4606], ["F", "2i", 0.296, 0.4887, 0.9968], ["F", "2i", 0.3034, 0.9087, 0.7185]]}}, "notes_on_the_results": {"notes": ["Through its 7 F, Na shares edges with 2 Na and 1 Ag, and corners with 2 Na and 3 Ag. Through its 6 F, Ag shares edges with 2 Na, and corners with 6 Na. That count leaves out Rb.", "Started from a learned potential's guess instead, DFT relaxes the crystal into another form, with space group P-1 and 14.66 Å³ per atom, which is 10 meV per atom lower, and which the energy above the hull doesn't count. That form is antiferromagnetic, with moments of up to 0.47 μB within atomic spheres.", "Neighbours in that form: Rb has 12 F at 2.93 to 3.21 Å [distorted RbF₁₂ icosahedron]. Na has 7 F at 2.27 to 2.50 Å [1 more F at 2.99 Å]. Ag has 6 F (2 at 1.91, 2 at 1.94 and 2 at 2.08 Å) [AgF₆ octahedron, angles 83 to 97°]. F1 and F2 have 1 Ag at 1.91 to 2.08 Å, 2 Na at 2.30 to 2.50 Å and 1 Rb at 2.95 to 3.13 Å. F3 has 1 F at 1.97 Å, 2 Na at 2.27 and 2.35 Å and 2 Rb at 2.98 and 3.21 Å. F4 has 1 Ag at 1.94 Å, 1 Na at 2.43 Å and 2 Rb at 2.93 and 2.97 Å. The shortest Na–Ag distance is 3.27 Å, Na–Na 3.55 Å, Rb–Ag 3.63 Å and Rb–Na 3.75 Å.", "The other values and the later notes are of the crystal, and not of that form.", "Without a U, the gap in r²SCAN of a compound with moments on an open d shell can be several times too narrow."]}, "run_times": {"relaxation_and_ground_state": ["The learned potential PET-MAD, first guess at the structure, which DFT may not use (12 atoms): 20 s on 4 vCPUs (AMD EPYC).", "r²SCAN single point, 4 runs (12 atoms): from 14 s (112 k-points, light settings) to 38 s (72 k-points, spin-polarised) on 4 vCPUs (Intel Xeon), summing to 1.7 min.", "r²SCAN single point, 33 runs (spin-polarised): from 8 s (12 atoms, 108 k-points, light settings) to 56 s (24 atoms, 128 k-points) on 16 vCPUs (Intel Xeon), summing to 12 min.", "r²SCAN relaxation, 5 runs (spin-polarised): from 19 s (12 atoms, 60 k-points, 9 steps) to 1.8 min (24 atoms, 140 k-points, 10 steps) on 16 vCPUs (Intel Xeon), summing to 4.5 min.", "r²SCAN single point with band energies, 2 runs (24 atoms, 128 k-points, spin-polarised): 85 s (bands at 51 k-points) and 1.9 min (bands at 199 k-points) on 16 vCPUs (Intel Xeon).", "Together these used 5.3 vCPU-hours."]}}